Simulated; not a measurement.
{"formula": "CuFeS2", "space_group": "I-42d", "property": "the elastic constants, and the bulk, shear and Young's moduli, in a hybrid", "method": {"name": "small strains in a hybrid, starting from the crystal as relaxed in PBE0", "program": "dft", "run_in": "PBE0", "as_run": ["The DFT code strained the relaxed crystal in PBE0. Its stresses aren't corrected for its coarse k-mesh, since r²SCAN may not hold this insulator's state."], "in_general": "The crystal is strained slightly along each independent direction, in the hybrid that relaxed it and its own magnetic order. Each cell's atoms are relaxed on a coarse k-mesh, and r²SCAN's change of stress on a fine one corrects for that, except in a magnetic or correlated insulator, or where a strain nearly closes r²SCAN's gap. The moduli are Hill's means at 0 K. The DFT code relaxes the crystal and each strained cell's atoms, and gives the stresses. Our own scripts combine them and fit the constants."}, "notes": ["The DFT code strained the relaxed crystal in PBE0. Its stresses aren't corrected for its coarse k-mesh, since r²SCAN may not hold this insulator's state."], "values": {"bulk_modulus_in_GPa": 78, "shear_modulus_in_GPa": 26, "Young's_modulus_in_GPa": 70}, "structure": {"cell": {"a": 5.325, "c": 10.508}, "sites": [["Cu", "4a", 0, 0, 0], ["Fe", "4b", 0, 0, 0.5], ["S", "8d", 0.2579, 0.25, 0.125]], "relaxed_in": "PBE0", "starting_structure": "a measured one from the Crystallography Open Database"}, "notes_on_the_results": {"notes": ["Elastic constants in GPa (atoms relaxed under strains of about 1%, x along a and y in the plane of a and b): C₁₁ = 102, C₁₂ = 64.6, C₁₃ = 66.6, C₃₃ = 99.7, C₄₄ = 33.4, C₆₆ = 33.6.", "A polycrystal, by Hill's mean: bulk modulus 77.7 GPa, shear modulus 25.9 GPa, Young's modulus 70.0 GPa, Poisson's ratio 0.35."]}, "run_times": {"this_calculation": ["PBE0 relaxation in a fixed cell for the elastic constants, 5 runs (8 atoms, 75 k-points, spin-polarised): from 2.0 min (2 steps) to 20 min (5 steps) on 16 vCPUs, summing to 55 min."]}}